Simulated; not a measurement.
{"formula": "YScSe3", "space_group": "C2/m", "property": "point defect", "of": {"defect": "N on Se's site", "site": ["Se", "8j", 0.244, 0.156, 0.2535]}, "method": {"name": "r²SCAN+rVV10 supercell at one k-point, searched from several starting structures in PBEsol, corrected for its size, and set against HSE06's band edges", "program": "VASP 6.6.1, with our DFT code for the band edges and the permittivity, and pydefect 0.10.1 for the correction", "known_error": "Twenty-four acceptors' levels were 0.26 eV from measured ones on average, and mostly too deep; formation energies were 0.5 eV off for Schottky and Frenkel pairs, nearly all in halides, and a like calculation of neutral oxygen vacancies was 0.8 eV off."}, "notes": ["Charges from +1 to −1 were calculated, in a supercell of 50 atoms whose images lie 11.0 Å apart. There, at one mean-value k-point, away from Γ, VASP relaxed eleven defect structures with PBEsol, and then, with r²SCAN+rVV10, the best at each charge that the defect held. A relaxation stops, often at its first step in the second functional, once it is predicted to gain under 4 meV more in the first or 8 meV in the second, and that gain is counted. One that runs out of steps may have up to 50 meV left. The size correction (after Kumagai and Oba) uses a static permittivity of 18 to 26 by axis. Of two sites it is on the one that is lowest at a charge of −1, by 0.12 eV in PBEsol. Its other charges were started only there, and on another site its levels may differ.", "N₂ is taken as no richer than at 1000 K and 1 bar, and all else is at 0 K.", "Only the nearest neighbours are listed, so longer bonds may be left out."], "caution": "Some of these results are doubtful; see the notes after them.", "structure": {"cell": {"a": 6.822, "b": 12.063, "c": 6.68, "beta": 109.79}, "sites": [["Y", "4g", 0, 0.3318, 0], ["Sc", "2a", 0, 0, 0], ["Sc", "2d", 0, 0.5, 0.5], ["Se", "4i", 0.25, 0, 0.743], ["Se", "8j", 0.244, 0.156, 0.2535]], "relaxed_in": "r²SCAN+rVV10", "starting_structure": "a calculated one from the Alexandria database"}, "values": {"host_band_gap_eV": 1.44, "stable_charges": [0, -1], "transition_levels": [{"charges": "0/-1", "above_valence_band_eV": 0.01, "below_conduction_band_eV": 1.43, "kind": "shallow acceptor"}], "formation_energy_with_fermi_level_at_valence_band_top_eV": {"0": 2.31, "-1": 2.32}, "formation_energy_with_fermi_level_in_mid_gap_eV": 1.6, "growth_for_these_energies": {"favours_the_defect": "most", "chemical_potentials_from_elements_at_0_K_eV": {"N": -1.03, "Se": -0.97}, "in_equilibrium_with": ["the phases into which the crystal would decompose, in its place", "N₂ gas at 1000 K and 1 bar", "solid Sc₂Se₃ from the Materials Project", "solid ScN from the Materials Project"]}}, "ground_state": {"method": "r²SCAN+rVV10", "program": "our DFT code", "energy_above_hull_meV_per_atom": 25, "magnetic_order": "none"}, "notes_on_the_results": {"notes": ["Aligned by the mean electrostatic potential, HSE06's valence-band top lies 0.22 eV below r²SCAN+rVV10's, and its conduction-band bottom 0.23 eV above r²SCAN+rVV10's, whose gap is 0.99 eV with the supercell's settings. Unless it is said below, a deep level stays put while those edges move, so its depth changes by that edge's shift.", "The level (0/−1) is shallow: no deeper state of its hole was found by a search that began in PBEsol, and a hydrogen-like model with a calculated band mass of 0.42 free-electron masses binds it by roughly 0.013 eV.", "At a charge of −1, it has 2 Sc at 2.08 to 2.12 Å and 2 Y at 2.32 to 2.45 Å, where Se had 2 Sc at 2.70 Å and 2 Y at 2.82 to 2.87 Å, and lies 0.6 Å off the site, and one Sc atom has moved 0.8 Å towards the defect's site.", "These energies put the crystal 25 meV per atom above its competing phases of other formulas, which is within the functional's error, so it is taken as level with them, which narrows the chemical potentials' range or fixes them.", "With the Fermi level at the valence-band top, the formation energy is 3.27 eV at a charge of +1. By these runs that charge is never stable, and in a larger cell the defect may not keep it.", "The remaining notes are on the crystal's structure and ground state.", "At its size, the gap in r²SCAN+rVV10 is typically 20 to 40% too narrow, by our tests, and can be under half the real one."]}, "run_times": {"this_property": ["Our DFT code, r²SCAN single point, 2 runs (10 atoms): 8 s (36 k-points) and 21 s (180 k-points) on 4 vCPUs (AMD EPYC).", "Our DFT code, r²SCAN single point with band energies, 3 runs (10 atoms): from 12 s (80 k-points, bands at 4 k-points) to 25 s (36 k-points, bands at 68 k-points) on 4 vCPUs (AMD EPYC), summing to 50 s.", "Our DFT code, HSE06 single point (10 atoms, 4×4×4 k-mesh): 78 s on 16 vCPUs (AMD EPYC).", "Our DFT code, r²SCAN DFPT Γ-point phonons, permittivity and Born charges with their ground state (10 atoms, 4×4×4 k-mesh, further k-points of its own for the field's response): 65 s on 16 vCPUs (AMD EPYC).", "pydefect, finite-size charge corrections, 12 runs: 2 to 3 s each on 4 vCPUs, summing to 29 s.", "Its runs, timed or not, include those on the perfect crystal, and any on an element, but not those behind its hull of competing phases."]}}